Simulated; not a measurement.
{"material": "amorphous Si₅₇Al₁₆Mg₁₆Sr₁₁ oxide", "nominal_atomic_percent": {"Al": 6.04, "Mg": 6.04, "O": 62.26, "Si": 21.51, "Sr": 4.15}, "how_its_cells_were_made": "The learned potential PET-MAD-S 1.6 cooled 6 melts of about 99 atoms (starting temperature 3900 to 4300 K) at 85 to 94 K/ps, with its pressure corrected to DFT's, to 45% of their starting temperature, and then to 300 K in a few ps. VASP, in r²SCAN+rVV10 without spin, then relaxed each glass's atoms and volume at 0 K. Springs kept the hot anions from pairing. So fast a quench leaves more disorder than a real glass has, and the composition may really crystallise or unmix.", "cell": "Number 3 of 6. One cell's values scatter about the glass's.", "atoms_in_the_cell": {"Al": 6, "Mg": 6, "O": 61, "Si": 21, "Sr": 4}, "structure": {"method": "A learned potential's quench, last relaxed in r²SCAN+rVV10 by our DFT code.", "cubic_cell_side_angstrom": 10.967, "positions_angstrom": {"Al": [[0.62, 5.49, 8.83], [6.47, 1.08, 0.57], [2.07, 3.61, 6.94], [10.84, 10.64, 9.93], [8.46, 5.67, 1.15], [4.48, 1.98, 5.79]], "Mg": [[9.54, 3.97, 5.18], [3.22, 5.38, 9.49], [9.66, 2.2, 1.9], [1.57, 1.71, 1.0], [6.81, 3.86, 6.18], [5.2, 5.88, 1.1]], "O": [[8.68, 7.88, 7.33], [0.64, 0.88, 5.1], [3.67, 9.57, 10.7], [1.82, 2.4, 3.42], [2.07, 5.11, 7.9], [6.86, 10.03, 3.29], [5.97, 8.42, 9.88], [4.53, 4.65, 10.67], [9.68, 0.94, 10.03], [7.62, 9.19, 0.9], [10.55, 4.16, 8.58], [7.95, 4.07, 1.73], [1.77, 2.25, 7.98], [10.16, 2.78, 3.77], [8.33, 6.09, 3.04], [3.47, 6.36, 1.8], [8.64, 3.52, 6.81], [6.22, 1.95, 6.28], [5.6, 8.79, 5.27], [3.82, 0.72, 8.74], [10.93, 9.54, 0.36], [10.87, 7.05, 8.71], [4.03, 9.17, 8.1], [7.64, 10.62, 5.64], [7.95, 0.87, 1.61], [8.34, 5.54, 8.3], [1.0, 9.0, 5.32], [3.92, 0.33, 6.18], [9.1, 6.0, 5.6], [8.26, 3.06, 9.35], [8.15, 8.25, 4.68], [8.36, 0.94, 7.7], [5.52, 10.75, 1.12], [3.75, 3.39, 6.43], [4.33, 2.2, 4.04], [0.9, 9.14, 2.7], [3.09, 4.68, 3.86], [0.78, 3.54, 5.65], [6.63, 5.93, 6.37], [2.09, 7.03, 3.91], [3.61, 7.2, 9.79], [7.09, 6.63, 0.52], [10.02, 5.67, 0.53], [10.33, 9.59, 8.58], [0.19, 3.22, 0.88], [5.58, 2.52, 0.66], [5.82, 5.3, 2.92], [9.37, 9.84, 2.62], [2.98, 0.51, 1.56], [1.38, 5.34, 10.48], [1.41, 0.54, 9.97], [3.0, 2.52, 10.37], [10.48, 7.26, 3.79], [3.36, 3.36, 1.71], [3.71, 9.13, 2.33], [7.02, 0.83, 9.93], [7.59, 3.87, 4.42], [8.64, 7.99, 9.9], [6.0, 10.71, 7.66], [0.09, 0.71, 1.89], [1.06, 5.4, 2.13]], "Si": [[2.46, 1.49, 9.18], [4.01, 10.27, 1.25], [9.67, 8.1, 8.66], [2.44, 5.81, 2.86], [4.2, 3.2, 0.32], [0.87, 8.12, 4.03], [9.0, 4.03, 8.29], [7.29, 8.11, 10.74], [0.41, 4.8, 0.74], [7.04, 0.62, 6.82], [3.26, 3.14, 3.31], [6.94, 9.39, 4.75], [7.25, 4.64, 3.09], [4.39, 10.68, 7.62], [0.58, 2.35, 4.51], [4.36, 8.59, 9.6], [8.35, 1.42, 9.3], [8.07, 6.39, 6.93], [7.88, 10.26, 2.08], [9.0, 6.97, 4.26], [10.8, 10.11, 1.88]], "Sr": [[10.19, 10.37, 6.2], [2.67, 10.72, 4.0], [2.0, 7.95, 0.61], [4.73, 6.69, 4.86]]}}, "density": {"method": "The volume that VASP's r²SCAN+rVV10 gave after the learned potential's quench.", "known_error": "It was 4% from the measured density (root mean square) in 45 oxide glasses and dense films.", "g_per_cm3": 2.8}, "thermal_conductivity": {"method": "Calculated by the harmonic theory of Allen and Feldman, in r²SCAN+rVV10 without spin, by our plane-wave PAW DFT code. That relaxed the cell's atoms again at its volume, to 0.003 eV/Å, and found its force constants by perturbation theory, at 500 eV and Γ. They were interpolated to 4×4×4 wavevectors, with the long-ranged forces of the Born charges. A mode's diffusivity sums its couplings to the others by the heat flux, and we gave that sum's delta function a Gaussian's standard deviation of 1.4 meV, which is four spacings of the lower half of the modes. The modes have Bose–Einstein statistics, and the structure is frozen at every temperature. Anharmonicity, the long free paths of sound waves, any electrons' heat and a film's interfaces are left out.", "known_error": "It usually reads low, and it failed its check on films. For about 55 bulk oxide glasses at room temperature, it gave a median 0.8 of the measured value, and 0.65 to 1.1 for eight in ten. About a quarter of those were measured as diffusivities, which we multiplied by our own heat capacities. For 19 oxide and nitride films the median was 0.8 too, but that range was 0.5 to 1.6, and it predicted the changes between one laboratory's films no better than assuming none. In–Zn and In–Ga–Zn oxides read 0.45 to 0.75, and no oxide of Hf or Zr could be checked. Other temperatures are nearly unchecked, and the cold values can be much lower still, as Si₃N₄'s was at 100 K.", "at_300_k_w_per_m_k": 0.863, "along_x_y_and_z_at_300_k_w_per_m_k": [0.846, 0.922, 0.819], "by_temperature_w_per_m_k": {"100 K": 0.43, "150 K": 0.601, "200 K": 0.718, "250 K": 0.801, "300 K": 0.863, "400 K": 0.944, "500 K": 0.994, "600 K": 1.03}}, "dielectric_response": {"method": "Perturbation theory in r²SCAN+rVV10 by our DFT code, on a shifted 2×2×2 mesh, with the ions' part from the harmonic modes at Γ. One soft mode can dominate that part in a cell.", "known_error": "These weren't themselves checked against measurements. In 356 oxide cells both constants were a median 2% above those of a method in VASP, whose static constant erred by about 25% against measured oxides. That one was 1.6 to 1.8 times too high for five of nine films with much La or Zr, and only 0.4 to 0.6 of the four highest measured constants, those of Nb₂O₅, SrTa₂O₆, LaLuO₃ and a bismuth borate.", "electronic_dielectric_constant": 2.46, "static_dielectric_constant": 6.91, "mean_born_charges_e": {"Al": 2.61, "Mg": 2.04, "O": -1.69, "Si": 3.11, "Sr": 2.43}}, "run_times": ["r²SCAN+rVV10 relaxation, perturbation theory with a field and Allen–Feldman sums in our DFT code (98 atoms): 359 s on 16 vCPUs (AMD EPYC)."]}